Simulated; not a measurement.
{"formula": "CsScTe2", "space_group": "R-3m", "property": "band gap under pressure", "method": {"name": "r²SCAN+rVV10, from cells of slightly less and more volume with the shape and atoms relaxed, at 0 K", "program": "dft", "known_error": "In our tests of r²SCAN on nine mostly stiff crystals without moments, the gap's dE/d ln V was on average 1.0 eV from the measured one and its dE/dP 7 meV per GPa, though a soft crystal's error per GPa can be many times that."}, "notes": ["The slopes leave out spin–orbit coupling, which can change them.", "The remaining notes are on the crystal's structure and ground state.", "Without spin–orbit coupling, a narrow gap in r²SCAN+rVV10 of a compound of Sb, Te, Hg or Tl can be too wide as well as too narrow.", "With spin–orbit coupling a gap in r²SCAN+rVV10 is usually too narrow, so it needn't be nearer the real one than the gap without."], "structure": {"cell": {"a": 4.316, "c": 26.364}, "sites": [["Cs", "3a", 0, 0, 0], ["Sc", "3b", 0, 0, 0.5], ["Te", "6c", 0, 0, 0.2274]], "relaxed_in": "r²SCAN+rVV10", "starting_structure": "a calculated one, made by putting other elements into a structure from the Materials Project or the Crystallography Open Database and relaxing it with the learned potential PET-OMat"}, "values": {"gap_slope_with_pressure_meV_per_GPa": -81.0, "gap_slope_with_log_volume_eV": 2.71, "least_direct_gap_slope_with_log_volume_eV": 1.51, "hydrostatic_bulk_modulus_GPa": 33.5}, "ground_state": {"method": "r²SCAN+rVV10", "program": "dft", "energy_above_hull_meV_per_atom": 0, "band_gap_eV": 1.07, "band_gap_with_spin_orbit_eV": 0.78, "magnetic_order": "none"}, "notes_on_the_results": {"notes": ["With 2% less and more volume (steps of 0.02 in ln V), and the shape and atoms relaxed, the pressure changes by +0.70 and −0.64 GPa, which is a bulk modulus of 33.5 GPa. Each 1% of volume changes a by 0.37% and c by 0.26%.", "The r²SCAN+rVV10 gap changes by −56 meV when squeezed and by +53 meV when stretched, so dE/d ln V is 2.71 eV and dE/dP is −81.0 meV per GPa.", "The least direct gap changes by −32 meV when squeezed and by +29 meV when stretched, so its dE/d ln V is 1.51 eV and its dE/dP is −45.1 meV per GPa."]}, "run_times": {"this_property": ["r²SCAN+rVV10 relaxation in a fixed cell, 5 runs (4 atoms, 338 k-points): from 11 s (1 step) to 25 s (3 steps) on 4 vCPUs (Intel Xeon), summing to 83 s.", "r²SCAN+rVV10 single point with band energies, 3 runs (4 atoms, 81 k-points, bands at 40 k-points): 8 to 13 s each on 4 vCPUs (Intel Xeon), summing to 29 s.", "Together these used 7.5 vCPU-minutes."]}}